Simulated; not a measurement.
{"fragment": "SiH3Cl", "formula": "SiH3Cl", "covered_by": "(Cp)*, 7 in the cell, or 3.9 a nm²", "abbreviations": {"Cp": "cyclopentadienyl, C5H5"}, "face": "C54-TiSi₂(111)", "about": "Part of a network of reactions for the thermal atomic layer deposition of TiSi2 on itself. The slab was cut from the crystal at rev-vdW-DF2's lattice (a = 4.805, b = 8.267, c = 8.541 Å), and is 6.9 Å thick, with its lowest 42% of atoms held and Si outermost. In rev-vdW-DF2 it had the lowest surface energy of 26 endings of 9 low-index faces that aren't polar, each in its smallest cell, at chemical potentials midway between those of the film's equilibria with its two neighbouring solids. In rev-vdW-DF2's tests of this slab with Cl, CO and an adatom, a finer k-mesh than the energies' moved an energy of adsorption by up to 0.01 eV (1.1%), a wider cell (where the site was the same) by 0.006 eV (0.5%), and more held layers by 0.04 eV (3.5%), where the percentages are of those energies' mean size. The film is taken to be this form of the crystal, though it may grow in another, or be amorphous.", "method": "Plane-wave PAW DFT in our DFT code. rev-vdW-DF2 made the structures and vibrations, from starts that learned potentials proposed, and r²SCAN+rVV10, optB88-vdW and RPBE are single points on those structures. optB88-vdW is close kin to rev-vdW-DF2, so their agreement shows little. RPBE has no dispersion, so it binds large fragments too weakly, to the slab and to each other. A star marks what is adsorbed. Energies are electronic, with no zero-point energy unless they say so. PET-MAD ran with D3 dispersion. The slab is Ti32Si64, with its lowest 40 atoms held, in a cell of 1.82 nm² by 27.5 Å, with a dipole correction. Its k-mesh is 2×2 shifted for structures and 2×2 shifted for energies, which are extrapolated from a Gaussian smearing of 0.2 eV. Each energy had a search for lower electronic states. rev-vdW-DF2's also tested for a magnet, and the other methods have spin only where it found one. In a bond or a structure the slab's atoms are marked (s) and the layer's (l), and z is from the slab's highest atom under the layer alone. Atoms count as bonded within 1.22 times the sum of their covalent radii plus 0.1 Å, and hollows of different stacking aren't told apart. Wavenumbers are with the slab held still, so by the reduced mass the stretch of a bond to one of its atoms is too low, by up to about half where that atom is much the lighter. The layer is held still too, so the stretch of a heavy atom's bond to one of its light atoms can be several times too low. The layer's copies are spectators, and whatever the equation names is added to them. Every structure has that same count, which stay whole on the slab but are arranged anew, and its energy is taken against the layer alone, as its own search arranged it, which needn't be the lowest way. What is added can squeeze the spectators into the rest of a small cell, which can cost more than on a wide face at this coverage. Only a metal atom that is added, bare or in a complex, may bond to spectators, and not if one of its ligands is their like. Any other bond to one counts as another species, and so as another step. Whether such a layer would form, or last at a process's temperature, isn't tested here.", "the_layer_alone_in_rev-vdW-DF2": {"copies_by_their_bonds": {"C to 1 Si": 6, "C to 1 Si and 1 Ti; H to 1 Ti": 1}}, "known_errors": ["Against 9 binding energies of H, O and small molecules on Ru, Rh and Ir, derived from measurements, the mean absolute error was 0.33 eV (29% of the mean size) in rev-vdW-DF2, 0.49 (43%) in r²SCAN+rVV10, 0.33 (29%) in optB88-vdW and 0.29 (25%) in RPBE. In rev-vdW-DF2, all of them were too strong. RPBE's error is mostly that of NH₃ and two alkanes, which it binds too weakly or not at all. In rev-vdW-DF2, 7 differences between them of over 0.2 eV (0.61 on average) were 25% off, and 100% had the right sign. So rev-vdW-DF2 missed our pass mark (0.2 eV and 25%, with differences under 50% off and 85% right in sign). Trends between faces are barely tested. No measured case had a halogen, a precursor or a large ligand, or was on Mo or a compound.", "That check is of clean faces. Among spectators only two values were checked, water's binding among O on Ru and CO's barrier to burning among O on Rh (with 0.44 of a layer, against the measured 0.5), and the mean absolute error was 0.18 eV (20% of the mean size) in rev-vdW-DF2, 0.33 (37%) in r²SCAN+rVV10, 0.18 (21%) in optB88-vdW and 0.27 (30%) in RPBE. These are too few for a pass.", "A lower arrangement may exist. A fragment that is no step's reactant has seldom had such a start.", "Of 161 random states and tops on covered faces, a search twice as long from another seed found one lower by over 0.1 eV for 29 (18%), by 1.12 eV at most, and only a higher one for 25. It found one for 1 of the 2 that had none.", "In 14 random cases with no spin in the narrower cells, VASP's r²SCAN+rVV10 gave the saddles' heights over their two ends within 0.008 eV of this program's on average (1.0% of their mean size), and 0.04 eV at worst."], "search": "The learned potential PET-MAD relaxed 56 starts, and then 32 changes to the lowest. The starts brought the free molecule down onto the layer or into a hole in it, or took its poses from the clean face, so a lower form may lie behind a barrier. Some were set aside, as a spectator rose out of contact with the slab (13 starts); one of the slab's atoms left its site (3 starts); two spectators came within bonding distance (2 starts). Another learned potential relaxed the lowest again. DFT relaxed 4 of the proposed structures.", "reaction": "SiH3Cl(g) → SiH3Cl*", "its_energy_eV": {"covered": {"rev-vdW-DF2": -0.39, "r²SCAN+rVV10": -0.42, "optB88-vdW": -0.51, "RPBE": 0.21, "range": "0.72 eV, 188% of their mean size (0.12 eV without RPBE)", "signs": "differ, but only by RPBE's"}}, "in_rev-vdW-DF2": {"bonded": "it lies clear of the slab", "bonds_to_the_slab_Å": "none, and the nearest contact is 3.29 Å", "own_bonds_Å": {"Si1–H2": 1.49, "Si1–H3": 1.48, "Si1–H4": 1.48, "Si1–Cl5": 2.09}, "bader_charge_e": -0.03, "bader_charges_e": {"Si1": 2.68, "H2": -0.65, "H3": -0.64, "H4": -0.64, "Cl5": -0.77}, "work_function_eV": {"the_layer_alone": 4.3, "with_it": 4.45}, "wavenumbers_cm-1": "25 40 52 86 112 141 492 660 690 883 902 909 2181 2204 2220", "to_the_nearest_spectators_Å": ["H2–H(l) 2.38", "Cl5–H(l) 3.11", "Si1–C(l) 3.30"], "structure_Å": "Si1 0.00 0.00 4.38; H2 0.02 -0.34 2.94; H3 1.36 0.30 4.89; H4 -0.97 1.08 4.69; Cl5 -0.66 -1.72 5.36; H(l) -0.56 -2.22 1.59; H(l) 0.94 -4.06 4.07; C(l) 0.56 2.35 2.14"}, "notes": ["So that value says nothing of the layer's effect, and isn't given."], "run_times": ["a search for a fragment's layers with the learned potential PET-MAD (216 atoms): 9,488 s on 16 vCPUs (AMD EPYC).", "anneals by molecular dynamics, and relaxations with a learned potential, and not DFT (166 atoms): 108 s on one shared H100.", "relaxations with a learned potential, and not DFT, 2 runs (166 to 171 atoms): 2 to 3 s each on one shared H100.", "rev-vdW-DF2 relaxation of a slab in our DFT code, 8 runs (166 to 171 atoms): 264 to 1,133 s each on 16 vCPUs (AMD EPYC, Intel Xeon).", "rev-vdW-DF2 single point on a slab in our DFT code, with a search for lower electronic states, 4 runs (166 to 171 atoms): 188 to 326 s each on 16 vCPUs (AMD EPYC, Intel Xeon).", "a search for a fragment's poses with the learned potential PET-MAD (101 atoms): 320 s on 16 vCPUs (AMD EPYC).", "a search for a fragment's poses among spectators with the learned potential PET-MAD (171 atoms): 1,046 s on 16 vCPUs (Intel Xeon).", "r²SCAN+rVV10 single point on a slab in our DFT code, with a search for lower electronic states, 2 runs (166 to 171 atoms): 168 to 461 s each on 16 vCPUs (AMD EPYC, Intel Xeon).", "optB88-vdW single point on a slab in our DFT code, with a search for lower electronic states, 2 runs (166 to 171 atoms): 63 to 64 s each on 16 vCPUs (AMD EPYC, Intel Xeon).", "RPBE single point on a slab in our DFT code, with a search for lower electronic states, 2 runs (166 to 171 atoms): 63 to 105 s each on 16 vCPUs (Intel Xeon).", "rev-vdW-DF2 force constants of an adsorbate by finite differences in our DFT code (171 atoms): 1,122 s on 16 vCPUs (Intel Xeon)."]}